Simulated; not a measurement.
{"formula": "Ni5Cu2SiB2", "space_group": "P4/mbm", "property": "relaxed structure and formation energy", "method": {"name": "r²SCAN", "program": "dft", "known_error": "On alloys and other crystals with few anions or none in our tests, it missed measured formation enthalpies by 0.05 eV per atom and volumes by 1.5% on average. Its competing phases and elements may have used any of our builds. Put on one zero, their energies agreed within 0.13 meV per atom in nine of ten, but about one magnetic run in fifty ended in another state."}, "notes": ["A learned potential took the relaxation's first steps, and DFT finished it. No distortion of lower symmetry was looked for, except any that an order of spins or orbitals brings, so the crystal may be unstable against one.", "The hull is built from a list of measured and predicted phases of these elements, in the same method. Most of those were relaxed by a learned potential and then loosely by DFT, which in a few left the potential's cell as it was.", "In our tests the cohesive energies of 22 transition metals missed by 0.4 eV per atom on average, and a compound carries its elements' errors in proportion.", "The states at the Fermi level are averaged over about 0.1 eV.", "A label such as Ni1 counts that element's sites, in the structure's order.", "Our list of phases has no other structure of this formula, so none was compared."], "values": {"formation_energy_eV_per_atom": -0.228, "energy_above_hull_meV_per_atom": 82, "cohesive_energy_eV_per_atom": 5.04, "band_gap_eV": 0.0, "states_at_fermi_level_per_eV_per_atom": 0.41, "unenhanced_sommerfeld_coefficient_mJ_per_K2_per_mol_of_atoms": 0.97, "density_g_per_cm3": 7.93, "volume_Å3_per_atom": 9.85, "magnetic_order": "none", "dimensions_of_bonding": 3, "is_polar": false, "nearest_neighbours_Å": {"Ni–B": 2.0, "Ni–Si": 2.34, "Cu–B": 2.35}, "neighbours": {"Ni1": "4 B at 2.04 Å, 6 Ni (4 at 2.48 and 2 at 2.77 Å) and 4 Cu at 2.54 Å", "Ni2": "2 B at 2.00 Å (87° apart), 2 Si at 2.34 Å, 6 Ni at 2.48 to 2.77 Å and 4 Cu (2 at 2.58 and 2 at 2.65 Å)", "Cu": "3 B (1 at 2.35 and 2 at 2.60 Å), 10 Ni (2 at 2.54, 4 at 2.58 and 4 at 2.65 Å) and 2 Cu at 2.77 Å", "Si": "8 Ni at 2.34 Å [cube]", "B": "6 Ni (4 at 2.00 and 2 at 2.04 Å) and 3 Cu (1 at 2.35 and 2 at 2.60 Å)"}, "shortest_distances_of_other_pairs_Å": {"Si–Si": 2.77, "Cu–Si": 3.1}, "lowest_mixture_of_other_formulas": [{"formula": "Ni8Si2B3", "space_group": "Pmmn", "share_of_atoms": 0.65, "formation_energy_eV_per_atom": -0.41, "structure_is_by_analogy": true}, {"formula": "Cu", "share_of_atoms": 0.2}, {"formula": "Ni2B", "space_group": "I4/mcm", "share_of_atoms": 0.15, "formation_energy_eV_per_atom": -0.288, "structure_is_from": "the Materials Project"}], "energy_above_that_mixture_meV_per_atom": 82}, "structure": {"cell": {"a": 8.441, "c": 2.766}, "sites": [["Ni", "2c", 0, 0.5, 0.5], ["Ni", "8j", 0.0665, 0.2136, 0.5], ["Cu", "4g", 0.1782, 0.6782, 0], ["Si", "2a", 0, 0, 0], ["B", "4g", 0.3747, 0.8747, 0]], "relaxed_in": "r²SCAN", "before_relaxation": {"source": "a calculated one from the Alexandria database", "space_group": "P4/mbm", "cell": {"a": 8.518, "c": 2.798}, "sites": [["Ni", "2c", 0, 0.5, 0.5], ["Ni", "8j", 0.0666, 0.2137, 0.5], ["Cu", "4g", 0.1781, 0.6781, 0], ["Si", "2a", 0, 0, 0], ["B", "4g", 0.3745, 0.8745, 0]]}}, "notes_on_the_results": {"notes": ["The formation energy is relative to ferromagnetic fcc Ni, fcc Cu, diamond Si and α-rhombohedral B.", "No lower state came from starting with parallel spins."]}, "run_times": {"relaxation_and_ground_state": ["The learned potential PET-OMat, first guess at the structure, which DFT may not use (20 atoms): 8 s on 4 vCPUs (Intel Xeon).", "r²SCAN single point, 4 runs (20 atoms): from 14 s (162 k-points, light settings) to 57 s (162 k-points, spin-polarised, light settings) on 4 vCPUs (Intel Xeon), summing to 2.8 min.", "r²SCAN single point (20 atoms, 450 k-points): 13 s on 16 vCPUs (Intel Xeon).", "r²SCAN relaxation (20 atoms, 224 k-points, 5 steps): 19 s on 16 vCPUs (Intel Xeon).", "r²SCAN single point with band energies (20 atoms, 224 k-points, bands at 141 k-points): 38 s on 16 vCPUs (Intel Xeon).", "Together these used 30 vCPU-minutes."]}}